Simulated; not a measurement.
{"formula": "MgCo6P4", "space_group": "P-6m2", "property": "vacancy", "of": {"defect": "Mg vacancy", "charge": 0}, "method": {"name": "r²SCAN supercell, relaxed in a fixed cell", "program": "dft", "known_error": "In 25 pure metals the vacancy's energy was 0.3 eV from the measured one on average and up to 1.1 eV off; no alloy or metallic compound was checked, and of magnetic compounds only two oxides, whose O vacancies were 0.3 and 0.9 eV too high."}, "notes": ["It is in a ferromagnetic supercell of 66 atoms that repeats every 9.3 Å.", "In the compound the chemical potential of Mg is at most its element's, and wherever it is lower, the vacancy costs less by as much."], "caution": "The crystal's structure or ground state is in some doubt; see the notes after the results.", "values": {"formation_energy_with_its_atom_put_in_its_element_eV": 1.22, "the_same_with_no_atom_moved_eV": 1.42, "element_as": "hcp Mg (space group P6_3/mmc)", "change_of_net_moment_muB": -1.3}, "structure": {"cell": {"a": 6.501, "c": 3.355}, "sites": [["Mg", "1a", 0, 0, 0], ["Co", "3j", 0.5353, 0.4647, 0], ["Co", "3k", 0.1995, 0.8005, 0.5], ["P", "1c", "1/3", "2/3", 0], ["P", "3k", 0.8148, 0.1852, 0.5]], "relaxed_in": "r²SCAN", "starting_structure": "a measured one from the Crystallography Open Database"}, "ground_state": {"method": "r²SCAN", "program": "dft", "energy_above_hull_meV_per_atom": 0, "magnetic_order": "ferromagnetic", "kind_of_order_is_decided_in_this_method": false}, "notes_on_the_results": {"notes": ["Relaxing moves the nearest atoms: 6 P by 0.07 Å inwards; 6 Co by 0.03 Å outwards.", "A learned potential (PET-OMat) gave DFT its first guess, and found no other low minimum by pushing the atoms around this vacancy.", "The remaining notes are on the crystal's structure and ground state.", "The magnetic order is undecided, since the lowest states are too close to rank with confidence. DFT often gives a metal weak moments that the real one lacks, so this one's may not be real."]}, "run_times": {"this_property": ["The learned potential PET-OMat, relaxations of a supercell with a vacancy (65 atoms, 1 defect position): 25 s on 16 vCPUs (Intel Xeon).", "r²SCAN relaxation in a fixed cell, 2 runs (3×3×3 k-mesh, spin-polarised, 4 steps): 72 s (65 atoms) and 1.9 min (66 atoms) on 16 vCPUs (AMD EPYC).", "r²SCAN single point, 3 runs (spin-polarised): from 52 s (65 atoms, 3×3×3 k-mesh) to 3.3 min (65 atoms, 175 k-points) on 16 vCPUs (AMD EPYC), summing to 5.5 min.", "r²SCAN single point (11 atoms, 162 k-points, spin-polarised): 12 s on 4 vCPUs (AMD EPYC).", "Together these used 2.4 vCPU-hours.", "Its runs, timed or not, include those on the perfect crystal, but not any shared ones behind its element's energy."]}}